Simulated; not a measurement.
{"formula": "RbPr2CuS4", "space_group": "Cmcm", "property": "refractive index and optical absorption", "method": {"name": "r²SCAN+rVV10 by independent particles, moved to HSE06's gap, without excitons, local fields, phonons or spin–orbit coupling", "program": "our DFT code", "known_error": "We have no test with 4f electrons held in the core, and in our tests on 54 other crystals with direct gaps over 1.2 eV, it missed the refractive index measured below the gap by 3% on average."}, "notes": ["The 4f electrons of Pr are held in the core, so every transition from or to them is missing, and the real crystal can absorb light below these onsets.", "The onsets share the error of HSE06's gap. In our tests on 80 compounds of Cu or Ag, HSE06 missed the measured gap by 0.35 eV on average, and was usually too narrow.", "Coordinates of k are in the reciprocal axes of the conventional cell.", "The remaining notes are on the crystal's structure and ground state.", "Pr is calculated as trivalent, with its 4f electrons held in the core, so their moment and levels are left out. Its PAW file is pslibrary's, regenerated with an added f projector that was set by agreement with VASP.", "r²SCAN+rVV10 puts Cu's and Ag's filled d levels too high, so such a compound's gap is typically 0.6 to 1.1 eV too narrow, and can close."], "caution": "Some of these results are doubtful; see the notes after them.", "structure": {"cell": {"a": 4.095, "b": 14.116, "c": 14.052}, "sites": [["Rb", "4c", 0, 0.1049, 0.25], ["Pr", "8f", 0, 0.3652, 0.061], ["Cu", "4c", 0, 0.8351, 0.25], ["S", "4a", 0, 0, 0], ["S", "4c", 0, 0.4246, 0.25], ["S", "8f", 0, 0.2618, 0.6153]], "relaxed_in": "r²SCAN+rVV10", "starting_structure": "a calculated one, made by putting other elements into a structure from the Materials Project or the Crystallography Open Database and relaxing it with the learned potential PET-OMat"}, "values": {"refractive_index_at_long_wavelengths": 2.4, "electronic_permittivity": 5.76, "refractive_index_at_589_nm": 2.57, "refractive_index_at_589_nm_by_polarisation": {"along a": 2.58, "along b": 2.46, "along c": 2.68}, "birefringence_at_long_wavelengths": 0.149, "birefringence_at_589_nm": 0.222, "abbe_number": null, "onset_of_direct_absorption_at_1_per_μm_eV": 2.91, "onset_above_band_gap_eV": 1.14, "onset_of_direct_absorption_at_10_per_μm_eV": 3.35, "direct_absorption_at_589_nm_per_μm": 0.8, "efficiency_of_an_ideal_solar_cell_0.5_μm_thick_by_direct_absorption_percent": 13.7}, "ground_state": {"method": "r²SCAN+rVV10", "program": "our DFT code", "energy_above_hull_meV_per_atom": 0, "magnetic_order_without_4f_moments": "none"}, "notes_on_the_results": {"notes": ["Every transition is moved up by 0.71 eV, which makes the least direct gap 1.82 eV, as in HSE06. The band gap in HSE06 is 1.77 eV, and without phonons nothing is absorbed between the two.", "The transition across r²SCAN+rVV10's least direct gap, at the zone-boundary point k = (0, 1, 0), is forbidden or nearly so: its Kane energy 2|p|²/m is under 0.01 eV. The first transition at that point whose mean Kane energy is 1 eV or more lies 1.69 eV higher.", "Direct absorption that is under 1 per μm, but can still matter in a thick piece, begins at the least direct gap of 1.82 eV.", "Some polarisation reaches 1 per μm at 1.89 eV, but from 2.43 to 2.84 eV none does, and only at 3.02 eV do they all. By axis, it is first reached at 2.99 eV along a, 1.89 eV along b and 3.02 eV along c. In between, the strongest absorption falls back to 0.56 per μm, at 2.78 eV.", "Up to 9 eV, the mean ε₂, smoothed by 0.1 eV, has peaks of 7.6 at 4.0 eV and 6.8 at 8.1 eV.", "Light of 589 nm lies above the direct gap, so the index there is the real part of a complex one, which we haven't tested and which can change fast with the wavelength. The mean index rises by 0.0992 from 656 to 486 nm, for an Abbe number of 15.9, which doesn't count, since the crystal absorbs at or near those wavelengths.", "Sunlight (AM1.5G) offers 20.6 mA/cm² above the band gap of 1.77 eV, of which a film 500 nm thick on a mirror, with no reflection at its front, absorbs 10.3 by direct transitions. With only the radiative loss of a perfect absorber with that gap, a film's efficiency would be 13.7%.", "A weaker band lies below the main absorption, and the onset at 1 per μm may be either's."]}, "run_times": {"this_property": ["Our DFT code, HSE06 single point with band energies (16 atoms, 40 k-points, bands at 2 k-points): 3.9 min on 32 vCPUs (Intel Xeon).", "Our DFT code, r²SCAN+rVV10 single point with independent-particle optics (16 atoms, 48 k-points, 24-point k-mesh for the optics, 168 bands, k·p interpolation between the k-points): 3.5 min on 4 vCPUs (Intel Xeon).", "Our DFT code, r²SCAN+rVV10 single point with independent-particle optics (16 atoms, 48 k-points, 1 k-point for the optics, 45 empty bands): 86 s on 4 vCPUs (Intel Xeon).", "Together these used 2.4 vCPU-hours."]}}